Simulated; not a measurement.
{"formula": "RbKS2", "space_group": "P-62m", "property": "Bader charges", "method": {"name": "r²SCAN+rVV10, with Bader's analysis of the density", "program": "our DFT code", "known_error": "In our tests on over 100 crystals, our DFT code's and VASP's mean charges of an element differed by 0.01 e in the median, and by about 0.3 e at most, in perchlorates, where our DFT code's match a calculation with all the electrons."}, "notes": ["A Bader charge is not an oxidation state: in a salt it's usually smaller, and in an alloy it also counts how the atoms share the space.", "Our own script averages the atoms' charges, and gives any maximum of the density on a bond between two like atoms of a non-metal or metalloid to those atoms.", "The remaining notes are on the crystal's structure and ground state.", "The gap in r²SCAN+rVV10 is typically 20 to 30% too narrow, by our tests."], "values": {"mean_charges_e": {"Rb": 0.79, "K": 0.81, "S": -0.8}, "mean_basin_volumes_Å3": {"Rb": 29.3, "K": 22.6, "S": 35.9}}, "structure": {"cell": {"a": 8.584, "c": 5.993}, "sites": [["Rb", "3f", 0.363, 0, 0], ["K", "3g", 0.6941, 0, 0.5], ["S", "2e", 0, 0, 0.1778], ["S", "4h", "1/3", "2/3", 0.3225]], "relaxed_in": "r²SCAN+rVV10", "starting_structure": "a calculated one from the Open Quantum Materials Database"}, "ground_state": {"method": "r²SCAN+rVV10", "program": "our DFT code", "energy_above_hull_meV_per_atom": 0, "magnetic_order": "none"}, "notes_on_the_results": {"notes": ["The basins leave out 3% of the cell, where the density is under 0.001 electrons per bohr³."]}, "run_times": {"this_property": ["Our DFT code, r²SCAN+rVV10 single point with Bader charges (12 atoms, 175 k-points): 39 s on 4 vCPUs (Intel Xeon)."]}}